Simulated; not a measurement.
{"material": "amorphous SiO₂/largely crystalline HfO₂ with an oxide layer of 75% Sn and 25% Ga", "family": "dipole layers between amorphous silica and largely crystalline hafnia", "design": {"dopant": "Sn", "codopant": "Ga", "share": 25}, "added_cations_1e14_per_cm2": {"Ga": 1.81, "Sn": 5.44}, "method": "Learned potentials made this structure. NEP89 quenched the two films, and PET-MAD relaxed them, and then, with every mass set to 25 u, melted the middle of the stack at 5000 K, held it at 3200 K for 4.5 ps, cooled it to 1400 K in 9 ps and then to 100 K, and relaxed it. r²SCAN at 500 eV (PAW, Γ point, dipole correction) then relaxed it for up to 12 steps, towards 0.12 eV/Å. Atoms tagged 0 stayed where the potentials put them, and those tagged 2 moved as one body. The undoped stacks' and crystalline oxides' values were calculated beforehand in the DFT code, with the same PAW files. A threshold shift is the vacuum step of a blank, which is the same stack with a layer of HfO₂, less this stack's.", "check_against_measurements": "This method missed its check: for six elements, differences between mean shifts were 0.32 V off, where 0.25 was allowed and predicting no change gives 0.44. That supports a large change's direction, and not its size. The other quantities are unchecked. No measured shift was compared for Ga. No measured shift was compared for Sn.", "limits": "There is no silicon channel, gate metal or fixed charge, and the layer was put at the interface by hand. The potentials have no explicit long-range electrostatics. PET-MAD's energies favour large dipoles more than r²SCAN's do, so it probably exaggerates differences between layers. The slab's free faces can set its gap. The melt's height is fixed by an assumed volume for each oxide, which the added thickness mostly repeats.", "note": "This is one small glass. Its step scatters from glass to glass by 0.6 to 1.2 V, depending on the layer, so only the mean of many is a prediction. A state's shares are as the DFT code divides it among the atoms, and another division would give other shares.", "zero_of_the_shifts": "The blank only adds HfO₂ to HfO₂, which should shift nothing, yet its vacuum step lies 0.26 ± 0.05 V from that of the stack with no layer, for an unknown cause. So the zero of these shifts is unsure by about that much, and those from the blank were mostly more negative than the measured ones.", "threshold_shift_of_all_cells_V": {"mean": 0.114, "standard_error": 0.069, "cells": 120, "mean_from_the_stack_with_no_layer": 0.375}, "r2SCAN": {"vacuum_step_hafnia_less_silica_eV": -1.193, "slab_gap_eV": 2.858, "highest_filled_state_shares": {"Si": 0.0, "O": 0.95, "Hf": 0.05, "Ga": 0.0, "Sn": 0.0}, "lowest_empty_state_shares": {"Si": 0.03, "O": 0.6, "Hf": 0.03, "Ga": 0.02, "Sn": 0.32}, "threshold_shift_V": -0.055, "largest_force_left_eV_per_angstrom": 0.074, "dopants": {"Ga": {"effective_coordination_number": 3.82, "oxygen_bond_angstrom": 1.827, "share_of_its_oxygens_on_Si": 0.0, "share_of_its_oxygens_on_Hf": 0.62}, "Sn": {"effective_coordination_number": 4.77, "oxygen_bond_angstrom": 2.019, "share_of_its_oxygens_on_Si": 0.43, "share_of_its_oxygens_on_Hf": 0.33}}, "Si_O_Si_bridges": 43, "oxygens_on_one_Si": 10, "O_O_bonds": 0}, "structure_from_the_learned_potentials": {"cell_angstrom": [10.5, 10.5, 29.0], "elements": "Si O O O O O O Si O Si O O Si O Si Si O O O O O O O Si O Si Si Si O Si O O Si O Si O O O Si Si O O O O O O Si Si O O O O O O Si Si O O O O O Si Si O O O O Si O Si O Si Hf O O Hf O O Hf Hf Hf O O Hf O O Hf O O O O O O Hf Hf O O Hf O O O O O O O O Hf O O Hf O O Hf Hf O O Hf O O O O O O Hf O Hf O O O Hf O O O Hf Hf Hf Hf O O O O O Hf Hf O O Ga Sn Sn O O Sn O Sn O O O Sn O O O O Sn O Ga O O", "tags": "11101010101011101001100101010110001111101001011000011100110100110100000121111222111222112121221211121112111222122122121122212111121221212121222211111111111111111111111", "positions_angstrom": [[8.147, 3.24, 11.53], [2.327, 0.128, 10.956], [9.999, 7.039, 16.716], [4.388, 4.452, 6.076], [0.34, 6.98, 11.784], [7.135, 4.186, 6.009], [0.378, 4.559, 10.907], [8.097, 5.47, 6.385], [5.666, 8.753, 14.586], [2.338, 1.19, 5.82], [6.221, 1.251, 9.817], [5.652, 2.505, 7.453], [5.377, 8.212, 9.549], [2.663, 5.833, 10.96], [0.084, 5.714, 15.964], [0.326, 8.301, 8.445], [1.721, 5.842, 15.837], [5.387, 7.601, 8.054], [7.51, 8.94, 6.987], [6.865, 8.811, 9.822], [8.297, 4.306, 12.75], [2.685, 3.723, 7.788], [7.8, 0.941, 7.578], [0.535, 2.958, 10.855], [9.202, 10.196, 5.432], [5.956, 1.14, 11.424], [0.176, 9.542, 5.763], [1.243, 5.641, 11.745], [9.549, 5.746, 5.684], [3.028, 1.565, 11.113], [9.666, 2.836, 14.537], [5.148, 8.707, 5.792], [6.307, 1.23, 8.225], [0.181, 9.492, 7.377], [2.728, 9.187, 10.392], [7.02, 2.21, 12.016], [9.492, 8.246, 9.421], [4.174, 9.29, 9.667], [7.392, 5.121, 9.134], [5.132, 10.328, 6.048], [8.928, 8.832, 14.492], [1.743, 5.409, 5.848], [5.978, 4.854, 8.29], [1.581, 5.682, 18.4], [0.517, 6.892, 7.655], [3.416, 2.042, 9.605], [8.738, 4.215, 14.301], [0.481, 6.482, 6.081], [0.49, 7.967, 5.296], [2.345, 2.781, 5.363], [3.814, 0.568, 5.503], [4.445, 1.617, 11.872], [10.419, 10.34, 12.525], [9.585, 2.417, 11.431], [2.765, 4.144, 6.218], [6.256, 7.944, 6.723], [7.729, 3.867, 10.109], [7.636, 6.413, 10.083], [8.501, 5.274, 7.96], [1.832, 2.482, 11.745], [6.557, 0.323, 5.385], [7.849, 10.387, 6.316], [3.753, 6.853, 11.617], [1.609, 8.611, 9.382], [1.267, 0.123, 5.191], [0.849, 2.482, 9.342], [5.297, 0.058, 7.674], [2.272, 2.344, 8.534], [1.971, 1.234, 7.404], [5.749, 4.013, 6.899], [7.004, 6.656, 6.105], [8.157, 7.945, 10.309], [9.973, 2.193, 23.374], [1.018, 8.314, 14.553], [7.173, 3.922, 20.117], [2.707, 7.404, 18.18], [1.814, 0.432, 20.136], [3.575, 3.942, 23.801], [2.133, 7.44, 22.279], [4.724, 5.69, 23.367], [0.597, 2.043, 19.689], [8.941, 5.66, 18.645], [4.219, 8.527, 17.257], [9.971, 5.692, 23.382], [5.973, 5.691, 21.782], [6.015, 0.44, 23.748], [8.197, 0.502, 18.462], [1.809, 3.866, 20.209], [8.823, 7.443, 23.809], [4.499, 3.885, 14.516], [8.827, 0.449, 23.809], [4.563, 3.809, 19.863], [8.824, 3.941, 23.804], [4.722, 9.188, 23.372], [0.562, 9.288, 19.652], [0.723, 9.186, 21.797], [0.044, 0.527, 15.649], [0.142, 5.582, 19.796], [9.802, 3.696, 19.811], [0.766, 3.944, 23.747], [4.139, 6.015, 18.687], [7.029, 7.214, 19.845], [10.153, 4.32, 16.781], [3.251, 9.189, 21.985], [9.813, 0.395, 19.809], [7.506, 4.124, 15.361], [3.041, 4.141, 18.608], [8.502, 2.193, 21.985], [0.767, 0.442, 23.747], [7.388, 7.442, 22.275], [7.156, 0.623, 20.149], [3.575, 7.44, 23.799], [9.974, 9.192, 23.384], [5.874, 5.543, 19.651], [8.501, 9.194, 21.998], [3.247, 5.691, 21.984], [4.872, 10.446, 17.323], [0.73, 2.191, 21.791], [4.223, 3.5, 17.042], [7.037, 7.211, 16.816], [0.721, 5.695, 21.795], [3.254, 2.189, 21.99], [6.016, 3.947, 23.747], [5.797, 2.159, 19.733], [3.576, 0.438, 23.803], [8.304, 7.497, 18.255], [6.749, 9.999, 17.491], [1.589, 5.061, 13.21], [1.699, 2.563, 17.98], [7.389, 0.443, 22.281], [1.39, 8.933, 17.697], [8.5, 5.694, 21.994], [6.015, 7.437, 23.743], [8.407, 3.76, 18.3], [7.386, 3.944, 22.275], [0.481, 2.475, 16.328], [4.722, 2.19, 23.38], [7.027, 2.201, 18.086], [5.976, 2.197, 21.797], [4.362, 0.869, 15.709], [0.765, 7.443, 23.757], [5.976, 9.186, 21.79], [2.137, 3.94, 22.274], [2.138, 0.439, 22.276], [4.534, 6.173, 15.803], [9.303, 9.313, 17.802], [5.514, 7.749, 16.045], [10.266, 8.388, 12.988], [3.103, 5.424, 14.401], [6.587, 4.822, 17.86], [7.67, 0.702, 14.219], [7.144, 9.402, 13.537], [9.991, 7.558, 19.793], [10.489, 8.968, 16.113], [9.699, 5.501, 14.593], [2.933, 8.263, 11.702], [6.149, 10.169, 12.013], [9.553, 0.909, 13.887], [4.449, 1.021, 18.878], [2.175, 7.807, 20.007], [9.564, 2.006, 17.87], [4.204, 6.399, 13.083], [5.712, 4.57, 16.094], [1.979, 2.872, 15.174], [3.693, 2.481, 15.484], [5.017, 7.037, 10.623], [8.38, 8.312, 11.929]]}, "structure_after_r2SCAN": {"cell_angstrom": [10.5, 10.5, 29.0], "elements": "Si O O O O O O Si O Si O O Si O Si Si O O O O O O O Si O Si Si Si O Si O O Si O Si O O O Si Si O O O O O O Si Si O O O O O O Si Si O O O O O Si Si O O O O Si O Si O Si Hf O O Hf O O Hf Hf Hf O O Hf O O Hf O O O O O O Hf Hf O O Hf O O O O O O O O Hf O O Hf O O Hf Hf O O Hf O O O O O O Hf O Hf O O O Hf O O O Hf Hf Hf Hf O O O O O Hf Hf O O Ga Sn Sn O O Sn O Sn O O O Sn O O O O Sn O Ga O O", "tags": "11101010101011101001100101010110001111101001011000011100110100110100000121111222111222112121221211121112111222122122121122212111121221212121222211111111111111111111111", "positions_angstrom": [[8.151, 3.175, 11.496], [2.352, 0.063, 10.956], [10.186, 6.876, 16.608], [4.388, 4.452, 6.076], [0.366, 6.84, 11.719], [7.135, 4.186, 6.009], [0.375, 4.448, 10.894], [8.097, 5.47, 6.385], [5.843, 8.571, 14.469], [2.338, 1.19, 5.82], [6.223, 1.228, 9.817], [5.652, 2.505, 7.453], [5.395, 8.189, 9.548], [2.686, 5.744, 10.868], [0.271, 5.56, 15.851], [0.326, 8.301, 8.445], [1.904, 5.724, 15.716], [5.387, 7.601, 8.054], [7.51, 8.94, 6.987], [6.886, 8.775, 9.82], [8.381, 4.238, 12.7], [2.685, 3.723, 7.788], [7.8, 0.941, 7.578], [0.523, 2.853, 10.841], [9.202, 10.196, 5.432], [5.962, 1.102, 11.424], [0.176, 9.542, 5.763], [1.291, 5.517, 11.687], [9.549, 5.746, 5.684], [3.032, 1.503, 11.109], [9.864, 2.722, 14.388], [5.148, 8.707, 5.792], [6.307, 1.23, 8.225], [0.181, 9.492, 7.377], [2.746, 9.13, 10.383], [6.986, 2.212, 12.013], [9.499, 8.227, 9.412], [4.198, 9.266, 9.684], [7.399, 5.092, 9.131], [5.132, 10.328, 6.048], [9.065, 8.693, 14.442], [1.743, 5.409, 5.848], [5.978, 4.854, 8.29], [1.75, 5.474, 18.26], [0.517, 6.892, 7.655], [3.404, 2.031, 9.615], [8.905, 4.086, 14.219], [0.481, 6.482, 6.081], [0.49, 7.967, 5.296], [2.345, 2.781, 5.363], [3.814, 0.568, 5.503], [4.442, 1.548, 11.876], [10.537, 10.175, 12.391], [9.569, 2.294, 11.4], [2.765, 4.144, 6.218], [6.256, 7.944, 6.723], [7.758, 3.818, 10.075], [7.647, 6.371, 10.093], [8.501, 5.274, 7.96], [1.805, 2.38, 11.746], [6.557, 0.323, 5.385], [7.849, 10.387, 6.316], [3.765, 6.762, 11.548], [1.619, 8.587, 9.369], [1.267, 0.123, 5.191], [0.838, 2.423, 9.322], [5.297, 0.058, 7.674], [2.272, 2.344, 8.534], [1.971, 1.234, 7.404], [5.749, 4.013, 6.899], [7.004, 6.656, 6.105], [8.173, 7.902, 10.292], [10.15, 1.98, 23.224], [1.181, 8.18, 14.44], [7.348, 3.716, 19.969], [2.874, 7.194, 18.023], [1.987, 0.225, 19.98], [3.752, 3.729, 23.651], [2.31, 7.228, 22.129], [4.9, 5.477, 23.217], [0.773, 1.834, 19.545], [9.118, 5.456, 18.481], [4.391, 8.326, 17.11], [10.148, 5.48, 23.233], [6.15, 5.478, 21.632], [6.192, 0.227, 23.598], [8.368, 0.312, 18.31], [1.982, 3.659, 20.06], [9.0, 7.231, 23.659], [4.7, 3.703, 14.362], [9.004, 0.236, 23.659], [4.739, 3.598, 19.719], [9.001, 3.728, 23.654], [4.899, 8.975, 23.223], [0.737, 9.08, 19.511], [0.9, 8.973, 21.647], [0.233, 0.378, 15.488], [0.308, 5.377, 19.649], [9.974, 3.49, 19.652], [0.943, 3.731, 23.597], [4.308, 5.814, 18.549], [7.207, 6.995, 19.696], [10.376, 4.148, 16.636], [3.428, 8.976, 21.835], [9.991, 0.195, 19.649], [7.71, 3.934, 15.313], [3.222, 3.942, 18.478], [8.679, 1.981, 21.835], [0.944, 0.23, 23.597], [7.565, 7.23, 22.126], [7.335, 0.415, 19.996], [3.752, 7.228, 23.65], [10.151, 8.979, 23.234], [6.039, 5.336, 19.517], [8.678, 8.982, 21.848], [3.424, 5.478, 21.834], [5.065, 10.238, 17.168], [0.906, 1.979, 21.642], [4.39, 3.314, 16.888], [7.204, 6.972, 16.678], [0.898, 5.482, 21.645], [3.43, 1.977, 21.84], [6.193, 3.734, 23.598], [5.975, 1.947, 19.587], [3.752, 0.226, 23.654], [8.477, 7.29, 18.11], [6.934, 9.778, 17.345], [1.699, 4.919, 13.125], [1.881, 2.364, 17.839], [7.566, 0.231, 22.131], [1.567, 8.748, 17.556], [8.677, 5.481, 21.844], [6.192, 7.224, 23.593], [8.577, 3.563, 18.146], [7.563, 3.731, 22.125], [0.682, 2.307, 16.198], [4.899, 1.978, 23.23], [7.195, 1.999, 17.936], [6.153, 1.984, 21.647], [4.594, 0.689, 15.557], [0.942, 7.23, 23.607], [6.153, 8.974, 21.64], [2.314, 3.728, 22.125], [2.315, 0.227, 22.126], [4.709, 5.977, 15.665], [9.477, 9.12, 17.671], [5.689, 7.55, 15.916], [10.377, 8.252, 12.931], [3.255, 5.202, 14.29], [6.742, 4.608, 17.735], [7.867, 0.604, 14.08], [7.286, 9.31, 13.446], [10.158, 7.351, 19.651], [10.652, 8.816, 15.998], [9.853, 5.379, 14.497], [2.935, 8.166, 11.667], [6.207, 10.141, 12.007], [9.744, 0.811, 13.734], [4.641, 0.802, 18.723], [2.358, 7.602, 19.852], [9.742, 1.814, 17.702], [4.253, 6.274, 12.987], [5.883, 4.39, 15.968], [2.187, 2.724, 15.043], [3.899, 2.284, 15.326], [5.034, 6.986, 10.579], [8.426, 8.242, 11.906]]}, "run_times": ["melt and quench of 2 cells with the learned potential PET-MAD, 64 runs (167 atoms): 2,105 to 6,058 s each on 4 vCPUs (AMD EPYC, Intel Xeon).", "r²SCAN relaxation, 128 runs (167 atoms): 113 to 1,350 s each on 16 vCPUs (AMD EPYC, Intel Xeon).", "HSE06 single point, 4 runs (167 atoms): 551 to 1,048 s each on 16 vCPUs (Intel Xeon)."]}